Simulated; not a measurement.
{"formula": "Zr2Te3", "space_group": "R-3", "property": "vacancy", "of": {"defect": "Te vacancy", "charge": 0}, "method": {"name": "r²SCAN+rVV10 supercell, relaxed in a fixed cell", "program": "dft", "known_error": "In 25 pure metals the vacancy's energy was 0.3 eV from the measured one on average and up to 1.1 eV off; no alloy or metallic compound was checked, and of magnetic compounds only two oxides, whose O vacancies were 0.3 and 0.9 eV too high."}, "notes": ["It is in a supercell of 50 atoms that repeats every 10.5 Å.", "In the compound the chemical potential of Te is at most its element's, and wherever it is lower, the vacancy costs less by as much.", "The values leave out spin–orbit coupling."], "structure": {"cell": {"a": 6.984, "c": 20.132}, "sites": [["Zr", "3a", 0, 0, 0], ["Zr", "3b", 0, 0, 0.5], ["Zr", "6c", 0, 0, 0.1608], ["Te", "18f", 0.0024, 0.3486, 0.9214]], "relaxed_in": "r²SCAN+rVV10", "starting_structure": "a calculated one from the Materials Project"}, "values": {"formation_energy_with_its_atom_put_in_its_element_eV": 4.01, "the_same_with_no_atom_moved_eV": 4.1, "element_as": "trigonal Te (space group P3_121)", "change_of_net_moment_muB": 0.0}, "ground_state": {"method": "r²SCAN+rVV10", "program": "dft", "energy_above_hull_meV_per_atom": 2, "magnetic_order": "none"}, "notes_on_the_results": {"notes": ["Relaxing moves the nearest atoms: 4 Zr by between 0.04 Å inwards and 0.19 Å outwards.", "A learned potential (PET-OMat) gave DFT its first guess, and found no other low minimum by pushing the atoms around this vacancy."]}, "run_times": {"this_property": ["The learned potential PET-OMat, relaxations of a supercell with a vacancy (49 atoms, 1 defect position): 24 s on 16 vCPUs (AMD EPYC).", "r²SCAN+rVV10 relaxation in a fixed cell (49 atoms, 12 k-points, 4 steps): 5 s on one H100 GPU.", "r²SCAN+rVV10 relaxation in a fixed cell (50 atoms, 12 k-points, 5 steps): 66 s on 16 vCPUs (Intel Xeon).", "r²SCAN+rVV10 single point, 3 runs: from 25 s (10 atoms, 60 k-points) to 28 min (49 atoms, 12 k-points, spin-polarised) on 4 vCPUs (Intel Xeon), summing to 34 min.", "r²SCAN+rVV10 single point, 2 runs (49 atoms, 12 k-points): 3 s and 9 s (spin-polarised) on one H100 GPU.", "r²SCAN+rVV10 single point (49 atoms, 120 k-points): 2.3 min on 16 vCPUs (AMD EPYC).", "Together these used 3.3 vCPU-hours and 17 s of an H100.", "Its runs, timed or not, include those on the perfect crystal, but not any shared ones behind its element's energy."]}}